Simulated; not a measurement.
{"formula": "Mg2Cu2Ga3", "space_group": "C2/m", "property": "electric field gradients and quadrupole couplings", "method": {"name": "r²SCAN", "program": "dft", "known_error": "In our tests on 74 crystals, 83 quadrupole couplings of various elements lay typically 10% from the measured ones, and within 25% four times in five, though small ones can be far off."}, "notes": ["The gradients are for atoms at rest. Vzz is the tensor's principal value of largest size. A coupling is the size of eQVzz/h, for the isotope's tabulated quadrupole moment Q (Stone, IAEA, INDC(NDS)-0833, 2021). A site's number counts its element's sites in the structure's order."], "caution": "Some of these results are doubtful; see the notes after them.", "values": {"sites": {"Mg": {"Vzz_1e21_V_per_m2": -0.72, "asymmetry": 0.0, "isotope": "25Mg", "quadrupole_coupling_size_MHz": 3.49, "highest_NQR_line_MHz": 1.05}, "Cu": {"Vzz_1e21_V_per_m2": 1.74, "asymmetry": 0.46, "Vzz_axis": "at 90° to its shortest bond (to Ga)", "isotope": "63Cu", "quadrupole_coupling_size_MHz": 9.28, "highest_NQR_line_MHz": 4.8}, "Ga1": {"Vzz_1e21_V_per_m2": -8.55, "asymmetry": 0.97, "isotope": "69Ga", "quadrupole_coupling_size_MHz": 35.4, "highest_NQR_line_MHz": 20.3}, "Ga2": {"Vzz_1e21_V_per_m2": -4.08, "asymmetry": 0.8, "isotope": "69Ga", "quadrupole_coupling_size_MHz": 16.9, "highest_NQR_line_MHz": 9.3}}}, "structure": {"cell": {"a": 9.453, "b": 4.035, "c": 6.556, "beta": 115.99}, "sites": [["Mg", "4i", 0.348, 0, 0.2126], ["Cu", "4i", 0.3702, 0, 0.7998], ["Ga", "2a", 0, 0, 0], ["Ga", "4i", 0.1242, 0, 0.4502]], "relaxed_in": "r²SCAN", "starting_structure": "a calculated one from the Alexandria database"}, "ground_state": {"method": "r²SCAN", "program": "dft", "energy_above_hull_meV_per_atom": 33, "magnetic_order": "none"}, "notes_on_the_results": {"notes": ["By Löwdin's projections, Cu's d orbitals hold 9.74 electrons, and dxy + dx²−y² − (dxz + dyz)/2 − dz² is −0.05, with z along the axis of Vzz. These counts move charge from anions to cations, so they compare only between sites with like neighbours, and to about 0.03 electron. A positive imbalance makes Vzz more positive, but uneven p orbitals, which aren't counted, often outweigh it.", "At Mg, Ga1 and Ga2, a coarser mesh of k-points may change the gradient by up to a quarter, or by 0.04 × 10²¹ V/m² where it is small.", "Where the asymmetry is near 1, Vzz's sign and axis say little."]}, "run_times": {"this_property": ["r²SCAN single point with electric field gradients, 2 runs (7 atoms): 28 s (3,872 k-points) and 31 s (1,792 k-points) on 16 vCPUs (AMD EPYC).", "r²SCAN single point (7 atoms, 800 k-points): 14 s on 16 vCPUs (AMD EPYC).", "Together these used 19 vCPU-minutes."]}}